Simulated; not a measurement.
{"subject": "Segregation of Ag in place of Si to the coincidence interface of Si-terminated CoSi2(111) with β-Si3N4(0001)", "series": ["Guests in place of Si at the coincidence interface of Si-terminated CoSi2(111) with β-Si3N4(0001), in which the guest changes", "Ag in place of Si at the interfaces of CoSi2 (fluorite), in which the other material or the faces that meet changes"], "method": "Plane-wave PAW r²SCAN, at a cutoff of 510 eV, with no spin–orbit coupling, zero-point energy or entropy. The periodic cell has 116 sites and one guest for every 0.49 nm² of the interface, 7.5 Å from its images. Its size is fixed, and its second interface, whose atoms are held, is 15.3 Å away across the CoSi2. The learned potential PET-MAD proposed forms at the interface from 36 starts. r²SCAN relaxed 4 of those forms, mostly the likeliest to be lowest. The perfect crystal, in a cell of 96 sites, was searched likewise. Throughout, the perfect crystal included, the guest replaces one Si atom. It may prefer another sort of site, which isn't compared here. A guest beside a vacancy wasn't tried, and a large one may lie lower there. Nor was it tried on the sites of the Si3N4 or inside that, where it may lie lower. Relaxations ran to 0.015 eV/Å, looser than the program's default, on 6 k-points with a Gaussian smearing of 0.25 eV. Each energy is a single point on 42 k-points, at a smearing of 0.15 eV, with a search for lower electronic states, extrapolated to no smearing. In those the program solves a few k-points and interpolates to the rest, which isn't its default, and the search's trials take a coarser mesh. The other cells' meshes are about as dense. The other methods are such single points on r²SCAN's lowest structures, scaled to their own volume of CoSi2: PBEsol (480 eV, lengths × 0.9993) and RPBE (480 eV, lengths × 1.0144). Neighbours are an element's atoms up to 1.25 times as far as its nearest. A segregation energy is a form's energy less that of the guest's lowest form in the perfect crystal, so a negative one means that the interface binds it. Whether the guest would dissolve or precipitate isn't tested.", "known_errors": "In our tests on 6 cases at interfaces, twice the area moved the lowest segregation energy by 0.04 eV on average (8% of the mean size, and at most 0.11 eV), and the change in the work of separation by 0.07 eV on average (8% of the mean size, and at most 0.18 eV). Harder searches on other potentials found a form over 0.05 eV lower, in the bulk or at the interface, in none of 20 random cases, and on the faces in 4 of 20. None of those tests had a compound wire or SiO2. ", "lab_check": "Too few measurements could be compared to pass or fail our segregation energies at interfaces. Against the only one, a loosely measured enthalpy at Al's interface with Al₂O₃, r²SCAN bound the guest too weakly, by 57% of the measured size.", "clean_interface": {"method": "r²SCAN", "surface_cells_of_wire_and_partner": [4, 1], "angle_between_their_shortest_lattice_vectors_deg": 0.0, "wire_strain_percent": 0, "partner_principal_strains_percent": [-1.2, -1.2], "wire_thickness_A": 15.3, "partner_thickness_A": 11.9, "wire_atoms_in_a_full_layer": 12, "wire_atoms_added_at_the_interface": 0, "wires_outer_layers": [{"atoms": 12, "spacing_from_the_partners_first_layer_A": 2.38}], "pairs_across_the_interface": {"Co-N": {"shortest_A": 2.93}, "Co-Si": {"shortest_A": 2.3, "within_2.84_A": {"pairs_per_nm2": 6.1, "mean_A": 2.3}}, "Si-N": {"shortest_A": 1.77, "within_2.18_A": {"pairs_per_nm2": 8.2, "mean_A": 1.8}}, "Si-Si": {"shortest_A": 2.6, "within_2.66_A": {"pairs_per_nm2": 6.1, "mean_A": 2.6}}}, "a_layer_of_the_wire": "It has 3 planes, over which its values are means. The outermost plane is 1.64 Å from the partner's first layer.", "work_of_separation_J_m2": 3.08, "work_of_parting_one_layer_within_the_wire_J_m2": 3.13, "found_by": "learned potentials' searches over translations and the number of the wire's formula units, with the lowest forms relaxed in r²SCAN. The orientation and termination were chosen, and the interface was kept sharp."}, "doubts": ["Some of these results are doubtful; see the notes after them."], "in_the_perfect_crystal": [{"form": "in place of Si", "r²SCAN": {"site_without_the_guest": {"neighbours": "4 Co at a mean 2.30 Å and 6 Si at a mean 2.66 Å", "Voronoi_volume_A3": 13.5}, "guest_to_neighbours_A": {"Co": [2.42, 2.42, 2.42, 2.42], "Si": [2.71, 2.71, 2.71, 2.71, 2.71, 2.71]}, "guest_Voronoi_volume_A3": 14.8, "largest_move_of_the_host_A": 0.12, "guest_Bader_charge_e": -0.13}}], "at_the_interface": [{"form": "in place of Si, 2.3 Å from the plane", "such_places_per_nm2": 6.13, "r²SCAN": {"site_without_the_guest": {"neighbours": "4 Co at a mean 2.31 Å and 6 Si at a mean 2.65 Å", "Voronoi_volume_A3": 13.2}, "guest_off_that_site_A": 0.34, "guest_to_neighbours_A": {"Si": [2.38, 2.61, 2.63, 2.71], "Co": [2.48, 2.49, 2.49, 2.65]}, "guest_Voronoi_volume_A3": 15.1, "largest_move_of_the_host_A": 0.49, "guest_Bader_charge_e": -0.21, "segregation_energy_eV": -0.56}}, {"form": "in place of Si, 2.2 Å from the plane (the roomiest site)", "such_places_per_nm2": 2.04, "r²SCAN": {"site_without_the_guest": {"neighbours": "4 Co at a mean 2.31 Å and 6 Si at a mean 2.66 Å", "Voronoi_volume_A3": 13.6}, "guest_to_neighbours_A": {"Co": [2.37, 2.38, 2.38, 2.42], "Si": [2.73, 2.73, 2.74, 2.81, 2.81, 2.82]}, "guest_Voronoi_volume_A3": 15.1, "largest_move_of_the_host_A": 0.16, "guest_Bader_charge_e": -0.12, "segregation_energy_eV": -0.24}}, {"form": "in place of Si, 0.7 Å from the plane", "such_places_per_nm2": 6.13, "r²SCAN": {"site_without_the_guest": {"neighbours": "1 N at a mean 1.77 Å and 3 Co at a mean 2.32 Å", "Voronoi_volume_A3": 13.2}, "guest_to_neighbours_A": {"N": [2.1], "Co": [2.4, 2.54, 2.61], "Si": [2.47, 2.64, 2.77, 2.92, 3.03, 3.03]}, "guest_Voronoi_volume_A3": 15.2, "largest_move_of_the_host_A": 0.41, "guest_Bader_charge_e": 0.02, "segregation_energy_eV": -0.08}}, {"form": "in place of Si, 1.1 Å from the plane (the tightest site)", "such_places_per_nm2": 2.04, "r²SCAN": {"site_without_the_guest": {"neighbours": "1 N at a mean 1.86 Å, 3 Co at a mean 2.24 Å and 6 Si at a mean 2.55 Å", "Voronoi_volume_A3": 11.5}, "guest_off_that_site_A": 0.35, "guest_to_neighbours_A": {"N": [2.31], "Si": [2.41, 2.46, 2.48, 2.79, 2.83, 2.92], "Co": [2.53, 2.56, 2.6]}, "guest_Voronoi_volume_A3": 14.1, "largest_move_of_the_host_A": 0.44, "guest_Bader_charge_e": -0.18, "segregation_energy_eV": 0.33}}], "lowest_form": {"segregation_energy_eV": {"r²SCAN": -0.56, "PBEsol": -0.41, "RPBE": -0.49}, "agreement": "The methods agree on the sign. In r²SCAN, PBEsol and RPBE the interface binds the guest. They span 0.15 eV, or 27% of the largest."}, "cohesion": {"method": "The cell is parted between its two materials by 13 Å of vacuum, with a dipole correction, and relaxed. The change in the work of separation is the guest's energy on the faces less that in its lowest form at the interface (Rice and Wang's measure), so a positive one strengthens it and a negative one embrittles it. This is ideal brittle parting, with no plasticity, and it matters only as far as the guest gathers there. r²SCAN relaxed 2 of the potential's forms on the faces. The two materials stay joined at the cell's second interface.", "lab_check": "This sort missed its lab check, of the sign of a guest's effect on adhesion. With the guest in the lowest form that counted on either face, r²SCAN (in some cases r²SCAN+rVV10) had the right sign in 12 of 13 cases where it lowers a measured adhesion, and in 6 of 11 where it raises one (3 of 11 before we found values on oxides' faces unsound, and stopped counting them). With the guest kept on the wire's face those were 9 of 13 and 9 of 11. Most of the measurements are loose, and a bare face can be far more reactive than a real one.", "doubts": ["Some of these results are doubtful; see the notes after them."], "with_the_guest_on_the_face_of_the_wire": {"form": "in place of Si, 0.7 Å beyond the outermost plane of the face of CoSi2", "r²SCAN": {"site_without_the_guest": {"neighbours": "3 Co at a mean 2.27 Å and 3 Si at a mean 2.61 Å"}, "guest_off_that_site_A": 0.65, "guest_to_neighbours_A": {"Co": [2.55, 2.55, 2.55], "Si": [3.04, 3.04, 3.04]}, "largest_move_of_the_host_A": 0.05, "guest_Bader_charge_e": 0.07, "change_in_work_function_eV": -0.61, "segregation_energy_eV": -1.25}, "change_in_work_of_separation_eV_per_guest": {"r²SCAN": -0.69, "PBEsol": -0.56, "RPBE": -0.73}, "at_this_coverage": {"r²SCAN": {"J_m2": -0.23, "percent_of_the_clean_work": -7.3}}, "agreement": "The methods agree on the sign. In r²SCAN, PBEsol and RPBE it lowers the work of this parting, which may not be the easiest. They span 0.17 eV, or 23% of the largest."}, "with_the_guest_on_the_face_of_the_other_material": "No form there counted, so there's no value, though that parting may be the easier one.", "notes_on_the_results": {"doubts": ["So its faces are metastable, and the value of a guest that disturbs them is unsure by up to about 0.8 eV."]}}, "structure": {"about": "The lowest form at the interface, relaxed in r²SCAN, in Å, from the guest outwards. The interface is normal to z.", "cell": [[7.517, 0.0, 0.0], [-3.759, 6.51, 0.0], [3.759, -2.17, 27.273]], "atoms": "Ag 0.00 0.00 0.00; Si 0.48 -1.65 1.65; Co -2.31 -0.64 0.61; Co -0.14 2.36 0.79; Co 0.01 0.45 -2.45; Si 1.97 -0.62 -1.61; Si -1.92 -0.60 -1.69; Co 2.42 -0.69 0.84; Si 1.90 1.54 1.16; Si -2.10 1.55 1.50; Si -0.03 2.58 -1.61; N 0.59 -0.93 3.21; Si 1.95 -2.81 -0.06; Si -2.07 -2.80 -0.13; Si -0.02 -1.71 -3.18; Si 2.18 -0.26 3.06; Si 0.29 2.22 3.05; Si -3.73 0.78 -0.18; N 1.96 1.52 3.05; Si 1.86 1.58 -3.17; Si -1.86 1.59 -3.19; Co 1.90 -2.76 -2.38; Co -1.95 -2.78 -2.38; N -2.76 1.53 3.14; Co -3.75 0.59 -2.38; Si 3.84 -2.12 1.59; Si 0.01 0.47 -4.71; Si -0.26 -1.35 4.61; N -0.43 1.73 4.55; Co -3.86 2.96 0.77; N -1.80 -0.66 4.56; Si -3.77 2.78 -1.62; Si -1.99 1.04 4.58; Si 3.74 -1.63 -3.17; N 2.96 -0.64 4.57; N -0.43 -3.06 4.55; Co 0.01 -1.71 -5.46; Si -4.11 2.59 3.03; Si -1.88 -2.78 -4.69; Si 1.89 -2.78 -4.69; N 4.30 -2.59 3.20; Co -1.86 1.56 -5.47; Co 1.88 1.56 -5.47; Si -3.75 0.50 -4.70; N 0.58 -0.89 6.05; Si 2.14 -0.18 6.02; Si 0.37 2.19 6.01; N 1.94 1.52 5.99; Si -1.86 -0.61 -6.22; Si 1.89 -0.61 -6.22; Si 4.34 -1.65 4.61; Si 0.01 2.65 -6.22; N -2.80 1.53 6.02; Co 3.77 -1.68 -5.46; Si -0.24 -1.33 7.50; N -0.45 1.75 7.47; Si -3.75 2.64 -6.22; N -1.82 -0.65 7.49; Si -4.20 2.53 6.01; Si -2.02 1.05 7.49; N 4.30 -2.60 6.04; Si 0.05 -1.68 -7.75; N 2.94 -0.66 7.48; N -0.42 -3.04 7.47; Si -1.87 1.55 -7.75; Si 1.91 1.55 -7.75; Co -1.84 -0.63 -8.52; Co 1.96 -0.61 -8.52; Si 3.81 -1.73 -7.74; Si 4.33 -1.68 7.50; Co 0.01 2.59 -8.53; N 0.57 -0.88 8.96; Si 2.14 -0.18 8.93; Si 0.36 2.20 8.93; N 1.93 1.52 8.92; Si 0.05 0.41 -9.29; N -2.82 1.54 8.95; Co -3.76 2.67 -8.52; Si -0.45 -3.96 8.93; Si -3.68 0.50 -9.29; Si -1.85 3.72 -9.20; N 4.30 -2.60 8.96; Si -0.26 -1.33 10.41; N -0.45 1.77 10.39; N -1.83 -0.64 10.42; Si -2.02 1.06 10.41; N 2.91 -0.66 10.39; N -0.42 -3.04 10.39; Si 2.10 -0.64 -10.77; Si -1.83 -0.64 -10.87; Si -0.03 2.46 -10.77; Si 4.31 -1.66 10.41; Si -5.66 3.73 -9.29; Co 0.17 0.20 -11.62; Si -3.80 2.76 -10.77; N 0.53 -0.88 11.87; Si 2.08 -0.16 11.83; Si 0.38 2.24 11.83; N 1.93 1.53 11.83; Co -1.83 3.70 -11.45; Co -3.56 0.67 -11.62; N -2.80 1.52 11.87; Si -0.05 -1.90 -12.38; Si -1.63 1.53 -12.38; N 4.30 -2.56 11.87; Si -3.81 -1.55 -12.38; Si -5.59 1.53 -12.02; N -0.41 1.81 13.27; Si -0.18 -1.41 13.39; N -1.83 -0.64 13.39; Co -5.86 3.72 -11.62; Si -1.99 1.17 13.39; N 2.85 -0.64 13.27; N -0.42 -3.10 13.27; Si 4.20 -1.69 13.39; Si 7.07 -4.00 11.83"}, "notes_on_the_results": {"doubts": ["This cell is only 7.5 Å wide, so its energies depend on the coverage. "]}, "run_times": ["relaxations with the learned potential PET-MAD, which propose the guest's sites, 3 runs (96 to 116 atoms): 67 to 200 s each on 16 vCPUs (AMD EPYC, Intel Xeon).", "r²SCAN relaxation, 12 runs (96 to 116 atoms): 70 to 317 s each on 8 vCPUs (AMD EPYC, AMD EPYC 9755, Intel Xeon).", "r²SCAN single point, with a search for lower electronic states, in the DFT code, 7 runs (96 to 116 atoms): 477 to 968 s each on 8 vCPUs (AMD EPYC).", "PBEsol stresses of the perfect crystal, for its lattice, in the DFT code (3 atoms): 6 s on 16 vCPUs (AMD EPYC).", "PBEsol single point, with a search for lower electronic states, in the DFT code, 4 runs (96 to 116 atoms): 194 to 503 s each on 8 vCPUs (AMD EPYC, Intel Xeon).", "RPBE stresses of the perfect crystal, for its lattice, in the DFT code (3 atoms): 6 s on 16 vCPUs (AMD EPYC).", "RPBE single point, with a search for lower electronic states, in the DFT code, 4 runs (96 to 116 atoms): 215 to 455 s each on 8 vCPUs (AMD EPYC, Intel Xeon).", "r²SCAN single point, with a search for lower electronic states, in the DFT code (116 atoms): 40 s on one H200.", "r²SCAN single point, with a search for lower electronic states, in the DFT code, 2 runs (116 atoms): 34 to 37 s each on one H100.", "PBEsol single point, with a search for lower electronic states, in the DFT code, 2 runs (116 atoms): 21 to 22 s each on one H100.", "PBEsol single point, with a search for lower electronic states, in the DFT code (116 atoms): 23 s on one H200.", "RPBE single point, with a search for lower electronic states, in the DFT code, 2 runs (116 atoms): 24 to 27 s each on one H100.", "RPBE single point, with a search for lower electronic states, in the DFT code (116 atoms): 22 s on one H200."]}